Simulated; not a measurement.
{"formula": "LiDyTe2", "space_group": "P-3m1", "property": "Bader charges", "method": {"name": "r²SCAN+rVV10, with Bader's analysis of the density", "program": "our DFT code", "known_error": "In our tests on ten compounds of lanthanides with 4f in the core, our DFT code's charge on the lanthanide was 0.03 to 0.08 e higher than VASP's, and no other element's differed by more."}, "notes": ["A Bader charge is not an oxidation state: in a salt it's usually smaller, and in an alloy it also counts how the atoms share the space.", "Our own script averages the atoms' charges, and gives any maximum of the density on a bond between two like atoms of a non-metal or metalloid to those atoms.", "The values leave out spin–orbit coupling.", "The remaining notes are on the crystal's structure and ground state.", "Dy is calculated as trivalent, with its 4f electrons held in the core, so their moment and levels are left out. Its PAW file is pslibrary's, regenerated with an added f projector that was set by agreement with VASP.", "Without spin–orbit coupling, a narrow gap in r²SCAN+rVV10 of a compound of Sb, Te, Hg or Tl can be too wide as well as too narrow.", "With spin–orbit coupling a gap in r²SCAN+rVV10 is usually too narrow, so it needn't be nearer the real one than the gap without.", "The ground state's values with spin–orbit coupling are our DFT code's without it, plus the changes that VASP finds in r²SCAN, since our DFT code can't add it with our PAW files that hold 4f electrons in the core."], "caution": "The crystal's structure or ground state is in some doubt; see the notes after the results.", "values": {"mean_charges_e": {"Li": 0.9, "Dy": 1.75, "Te": -1.32}, "mean_basin_volumes_Å3": {"Li": 4.1, "Dy": 17.5, "Te": 45.4}}, "structure": {"cell": {"a": 4.272, "c": 7.109}, "sites": [["Li", "1a", 0, 0, 0], ["Dy", "1b", 0, 0, 0.5], ["Te", "2d", "1/3", "2/3", 0.2439]], "relaxed_in": "r²SCAN+rVV10", "starting_structure": "a calculated one from the Alexandria database"}, "ground_state": {"method": "r²SCAN+rVV10", "program": "our DFT code", "energy_above_hull_meV_per_atom": 0, "magnetic_order_without_4f_moments": "none"}, "notes_on_the_results": {"notes": ["The remaining notes are on the crystal's structure and ground state.", "The ground state's band edges weren't searched for again with spin–orbit coupling, so its gap with that may be too wide."]}, "run_times": {"this_property": ["Our DFT code, r²SCAN+rVV10 single point with Bader charges (4 atoms, 450 k-points): 7 s on 4 vCPUs (Intel Xeon)."]}}